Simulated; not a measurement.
{"formula": "CsLa2AgS4", "space_group": "Cmcm", "property": "band gap under pressure", "method": {"name": "r²SCAN+rVV10, from cells of slightly less and more volume with the shape and atoms relaxed, at 0 K", "program": "dft", "known_error": "In our tests of r²SCAN on nine mostly stiff crystals without moments, the gap's dE/d ln V was on average 1.0 eV from the measured one and its dE/dP 7 meV per GPa, though a soft crystal's error per GPa can be many times that."}, "notes": ["The remaining notes are on the crystal's structure and ground state.", "r²SCAN+rVV10 puts Cu's and Ag's filled d levels too high, so such a compound's gap is typically 0.6 to 1.1 eV too narrow, and can close."], "structure": {"cell": {"a": 4.27, "b": 14.439, "c": 14.581}, "sites": [["Cs", "4c", 0, 0.1108, 0.25], ["Ag", "4c", 0, 0.8351, 0.25], ["La", "8f", 0, 0.3674, 0.0621], ["S", "4a", 0, 0, 0], ["S", "4c", 0, 0.4293, 0.25], ["S", "8f", 0, 0.2589, 0.6032]], "relaxed_in": "r²SCAN+rVV10", "starting_structure": "a calculated one from the Alexandria database"}, "values": {"gap_slope_with_pressure_meV_per_GPa": -28.7, "gap_slope_with_log_volume_eV": 1.41, "least_direct_gap_slope_with_log_volume_eV": 1.34, "hydrostatic_bulk_modulus_GPa": 49.2}, "ground_state": {"method": "r²SCAN+rVV10", "program": "dft", "energy_above_hull_meV_per_atom": 0, "band_gap_eV": 1.8, "magnetic_order": "none"}, "notes_on_the_results": {"notes": ["With 2% less and more volume (steps of 0.02 in ln V), and the shape and atoms relaxed, the pressure changes by +1.03 and −0.94 GPa, which is a bulk modulus of 49.2 GPa. Each 1% of volume changes a by 0.29%, b by 0.38% and c by 0.33%.", "The r²SCAN+rVV10 gap changes by −28 meV when squeezed and by +28 meV when stretched, so dE/d ln V is 1.41 eV and dE/dP is −28.7 meV per GPa.", "The least direct gap changes by −27 meV when squeezed and by +27 meV when stretched, so its dE/d ln V is 1.34 eV and its dE/dP is −27.2 meV per GPa."]}, "run_times": {"this_property": ["r²SCAN+rVV10 relaxation in a fixed cell, 6 runs (16 atoms, 96 k-points): from 13 s (4 steps) to 41 s (5 steps) on 16 vCPUs, summing to 3.0 min.", "r²SCAN+rVV10 single point with band energies, 3 runs (16 atoms, 24 k-points, bands at 33 k-points): 6 to 13 s each on 16 vCPUs, summing to 30 s.", "Together these used 55 vCPU-minutes."]}}